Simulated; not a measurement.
{"formula": "GaBr3", "space_group": "P2_1/c", "property": "effective masses", "method": {"name": "r²SCAN+rVV10 without spin–orbit coupling or phonons, as the bare bands' conductivity masses, averaged over each edge's carriers at 300 K", "program": "The DFT code and BoltzTraP2 26.3.1"}, "notes": ["A carrier's mass is the harmonic mean over directions.", "The distance to the next band is the least at one k-point, among the states within 0.1 eV of the edge.", "Coordinates of k are in the reciprocal axes of the conventional cell.", "The remaining notes are on the crystal's structure and ground state.", "In a crystal of molecules, the gap in r²SCAN+rVV10 was typically 35 to 45% narrower than by G₀W₀ in our tests."], "caution": "Some of these results are doubtful; see the notes after them.", "structure": {"cell": {"a": 8.793, "b": 5.536, "c": 10.9, "beta": 107.8}, "sites": [["Ga", "4e", 0.2019, 0.0016, 0.0498], ["Br", "4e", 0.0008, 0.7271, 0.3831], ["Br", "4e", 0.3307, 0.2447, 0.4516], ["Br", "4e", 0.3318, 0.7506, 0.712]], "relaxed_in": "r²SCAN+rVV10", "starting_structure": "a measured one from the Crystallography Open Database"}, "values": {"electron_mass_mₑ": 0.56, "electron_masses_by_direction_mₑ": {"along c": 0.53, "along b": 0.54, "normal to the bc plane": 0.6}, "electron_density_of_states_mass_mₑ": 0.52, "effective_density_of_conduction_states_at_300_K_per_cm3": 9.4e+18, "conduction_bottom_at": "Γ", "distance_to_the_next_conduction_band_eV": 0.2, "hole_mass_mₑ": 3.2, "hole_masses_by_direction_mₑ": {"along b": 2.3, "at 2° from c": 2.6, "at 2° from the normal to the bc plane": 8.4}, "hole_density_of_states_mass_mₑ": 11, "effective_density_of_valence_states_at_300_K_per_cm3": 9.3e+20, "valence_top_at": "near k = (0.3, 0.36, 0.35)", "distance_to_the_next_valence_band_eV": 0.0}, "ground_state": {"method": "r²SCAN+rVV10", "program": "dft", "energy_above_hull_meV_per_atom": 0, "magnetic_order": "none"}, "notes_on_the_results": {"notes": ["With spin–orbit coupling the valence top is at Γ, so the holes' masses may differ from these.", "A check of the slopes at some points suggests that the interpolation makes the holes about 7% too light.", "The remaining notes are on the crystal's structure and ground state.", "Only estimates put some other structures of this formula higher, so one may still be lower. They rest partly on a stored DFT result in the DFT code's r²SCAN+D4, shifted by a fit to the scale of the DFT code's r²SCAN+rVV10, and partly on a structure that a learned potential relaxed, and DFT didn't."], "on_the_method": {"known_error": "We have no test on crystals of molecules or on bands as narrow as its holes', whose masses depend strongly on the functional, and whose real carriers often hop as small polarons."}}, "run_times": {"this_property": ["r²SCAN+rVV10 single point with band energies, 6 runs (16 atoms, 24 k-points): from 7 s (bands at 9 k-points) to 32 s (bands at 320 k-points) on 16 vCPUs (AMD EPYC), summing to 1.9 min.", "r²SCAN+rVV10 single point with band energies (16 atoms, 24 k-points, bands at 1 k-point): 9 s on 4 vCPUs (AMD EPYC).", "BoltzTraP2, band interpolation and Boltzmann transport (16 atoms, 12 bands, 537 irreducible k-points): 18 s on 4 vCPUs (Intel Xeon).", "Together these used 32 vCPU-minutes."]}}